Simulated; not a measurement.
{"formula": "Ag5AuF4", "space_group": "Cm", "property": "large polarons", "method": {"name": "r²SCAN, by Fröhlich's model and Feynman's solution of it, from the band masses, the Born charges and the vibrations at Γ", "program": "dft", "known_error": "In our tests on six simple semiconductors and halides, the electrons' coupling lay within 20% of the value that follows from measurements in five (listed by Devreese, arXiv:cond-mat/0004497) and was half of it in CuCl (whose measured phonon we took from memory), and holes, edges of d or f bands and compounds of Pb, Bi or Po weren't tested."}, "notes": ["Spin–orbit coupling is left out. Where an edge is made of the levels of Au, other than s levels, it can change that carrier's mass severalfold, and the other values change with the mass.", "Masses are in electron masses, at the polar phonons' energy from each band edge, and α is the Fröhlich coupling. The model leaves out short-range forces, which can trap a carrier whatever its α.", "Here k is in the reciprocal vectors of the cell that is given.", "The remaining notes are on the crystal's structure and ground state.", "r²SCAN puts Cu's and Ag's filled d levels too high, so such a compound's gap is typically 1 to 2 eV too narrow, and can close."], "caution": "Some of these results are doubtful; see the notes after them.", "structure": {"cell": {"a": 6.188, "b": 10.458, "c": 5.45, "beta": 113.61}, "sites": [["Ag", "2a", 0, 0, 0], ["Ag", "4b", 0.0274, 0.1349, 0.4536], ["Ag", "4b", 0.1131, 0.3658, 0.9967], ["Au", "2a", 0.6495, 0, 0.4417], ["F", "4b", 0.2151, 0.1606, 0.9241], ["F", "4b", 0.4183, 0.1554, 0.5295]], "relaxed_in": "r²SCAN", "starting_structure": "a calculated one from the Alexandria database"}, "values": {"electron_frohlich_coupling": null, "electron_polaron_binding_meV": null, "electron_polaron_mass_m_e": null, "hole_frohlich_coupling": 3.4, "hole_polaron_binding_meV": 116, "hole_polaron_mass_m_e": null, "mean_longitudinal_polar_phonon_meV": 33}, "ground_state": {"method": "r²SCAN", "program": "dft", "energy_above_hull_meV_per_atom": 36, "magnetic_order": "none"}, "notes_on_the_results": {"notes": ["ε∞ is 5.94 and ε₀ is 10.9, and 1/ε∞ − 1/ε₀, as a mean over directions, is 0.0771. The longitudinal polar modes that screen most lie between 26 and 42 meV.", "Electrons, at the zone-boundary point k = (0.5, 0.5, −0.5): the conductivity mass is 0.59, and α uses ⟨√m⟩² = 0.88. Summed over the polar modes, α is 1.56, and with a mean phonon of 33 meV the length √(ħ/2mω) is 11.4 Å. The polaron is bound by 52.8 meV, and its mass is 0.91. With the band's anisotropy, the coupling adds to the polaron's mass, to first order, as α = 2.28 would in a round band. By direction and band, the masses run from about 0.26 to 35 or more, so one mass stands for them only roughly. The conductivity mass and the polaron's mass are unsure, since they depend on how the band is interpolated and averaged between the calculated directions. Another valley at the zone-boundary point k = (0, 0, 0.5), 0.13 eV further from the gap, is left out. None of these numbers for the electrons counts as a value, since in some directions their band turns back short of the energy at which its mass is fitted, so that the fitted masses jump from one direction to the next.", "Holes, at a point near k = (0.57, 0.02, −0.23): the conductivity mass is 3.6, and α uses ⟨√m⟩² = 4.5. Summed over the polar modes, α is 3.40, and with a mean phonon of 32 meV the length √(ħ/2mω) is 5.1 Å. The polaron is bound by 116 meV, and its mass is 11. With the band's anisotropy, the coupling adds to the polaron's mass, to first order, as α = 5.01 would in a round band. By direction and band, the masses run from about 1.2 to 20 or more, so one mass stands for them only roughly. So heavy a carrier, with so short a length, may really be a small polaron, which this model doesn't describe. Many carriers would lie further from the edge than the band was followed, so the conductivity mass and the polaron's mass are rough. The band is no ellipsoid, and by a rough estimate its warping could change the polaron's mass by over a fifth. So the polaron's mass counts as no value. At 0.60 Å⁻¹ from this edge the band is still within 0.03 eV of it, so these carriers' values are rough.", "Each band within 0.12 eV of an edge is calculated out to 0.4 Å⁻¹ from it, and interpolated smoothly between the calculated directions. The conductivity mass is from the carriers' mean squared speed in those bands, by Boltzmann's weights. Their kT is set to two fifths of the phonons' energy, so that a parabolic band's current would be carried at that energy.", "For the coupling and the range of masses, a band is taken as a parabola in each direction, which understates α and the polaron's mass where it flattens further out. Where it doesn't reach the phonons' energy, the parabola is fitted where it comes nearest to that, and is rough. In the coupling, a split-off band counts by its Boltzmann factor at 300 K, or is left out if it's over 0.04 eV away and flat in some direction. A polaron's mass is the conductivity mass times the factor that Feynman's whole solution gives for the ellipsoid that best fits its band.", "With so narrow a calculated gap, ε∞ and a light band's mass can be far off, and the polarons' values with them."]}, "run_times": {"this_property": ["r²SCAN DFPT Γ-point phonons, permittivity and Born charges with their ground state (10 atoms, 150 k-points, further k-points of its own for the field's response): 3.3 min on 16 vCPUs (Intel Xeon).", "r²SCAN single point with band energies, 2 runs (10 atoms, 60 k-points): 17 s (bands at 189 k-points) and 25 s (bands at 393 k-points) on 16 vCPUs (Intel Xeon).", "r²SCAN single point with band energies, 5 runs (10 atoms, 60 k-points): from 14 s (bands at 1 k-point) to 20 s (bands at 16 k-points) on 4 vCPUs (Intel Xeon), summing to 85 s.", "r²SCAN single point with band energies, 11 runs (10 atoms, 60 k-points): from 21 s (bands at 15 k-points) to 79 s (bands at 393 k-points) on 4 vCPUs (Intel Xeon), summing to 6.1 min.", "Together these used 94 vCPU-minutes."]}}